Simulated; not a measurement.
{"formula": "RbCoF3", "space_group": "Pm-3m", "property": "phonon spectrum", "method": {"name": "harmonic phonons by finite displacements in r²SCAN+U", "program": "The DFT code for the forces and phonopy 4.13 for the interpolation, with our own scripts for the force constants and sums", "known_error": "In our tests of r²SCAN on magnetic insulators, mostly with a U, the highest optical frequency at Γ, without any longitudinal shift, was typically 1% from the measured one and at worst 35% (17 crystals), and the entropy, which lacks the spins' part, up to 22% too low (4)."}, "notes": ["Those differ slightly, which adds to the error of any difference between the runs, and can by itself fail a check.", "The force constants are from frozen waves at 8 distinct wavevectors, on a superlattice that is at least 14 Å across.", "Its magnetic state has less symmetry than its space group, as has any distortion that comes with it, which can split modes, and where it makes two kinds of one named point, the softer is listed.", "The sums over the modes are given whether or not the crystal survives to each temperature, and leave out anharmonicity, thermal expansion and the spins' part.", "An instability between the calculated wavevectors could be missed, as could a weak one to a uniform strain.", "The Debye temperature is that of a Debye spectrum with the same mean frequency, and can lie far from the usual one, which rests on the sound waves.", "The dispersion's lines are in the reciprocal axes of the conventional cell, and run from Γ up to the wave that doubles the primitive cell. A point with * is interpolated, which is least sure for the lowest branches, and can make a real mode imaginary. The moments make some equivalent directions unlike. Each line is only one of those, and its indices don't say which. Without the LO–TO splitting, its longitudinal modes may be too low at ζ = 0, and any interpolated point is less sure.", "The remaining notes are on the crystal's structure and ground state.", "In our tests on five chlorides and bromides, the gap in r²SCAN with a U was up to 1.5 eV too narrow. We have tested no fluoride, whose gap may be several eV too narrow.", "r²SCAN+U can choose the wrong magnetic order, or give one to a crystal that really has none."], "caution": "Some of these results are doubtful; see the notes after them.", "structure": {"cell": {"a": 4.123}, "sites": [["Rb", "1a", 0, 0, 0], ["Co", "1b", 0.5, 0.5, 0.5], ["F", "3c", 0, 0.5, 0.5]], "relaxed_in": "r²SCAN+U (U = 2.3 eV on Co)", "starting_structure": "a calculated one from the Materials Cloud three-dimensional crystals database, as copied in the data set Massive Atomic Diversity"}, "values": {"has_imaginary_modes": false, "highest_frequency_cm-1": 500, "optical_frequencies_at_gamma_cm-1": [124, 124, 128, 186, 186, 207, 213, 234, 234, 386, 393, 393], "frequencies_at_zone_boundary_cm-1": {"X": [89, 91, 108, 114, 122, 192, 192, 195, 199, 215, 225, 323, 386, 391, 421], "M": [94, 99, 100, 131, 144, 191, 195, 197, 198, 267, 267, 276, 279, 386, 469], "R": [104, 104, 108, 125, 128, 128, 240, 240, 245, 246, 260, 260, 276, 276, 500]}, "dispersion_cm-1": {"(ζ, 0, 0)": {"ζ = 0": [0, 0, 0, 124, 124, 128, 186, 186, 207, 213, 234, 234, 386, 393, 393], "ζ = 1/8*": [30, 31, 52, 126, 126, 137, 187, 188, 206, 219, 234, 249, 387, 394, 402], "ζ = 1/4*": [55, 58, 91, 123, 128, 162, 189, 192, 205, 220, 231, 281, 387, 394, 421], "ζ = 3/8*": [76, 79, 113, 117, 122, 184, 190, 195, 202, 217, 227, 308, 386, 393, 427], "ζ = 1/2": [89, 91, 108, 114, 122, 192, 192, 195, 199, 215, 225, 323, 386, 391, 421]}, "(ζ, ζ, 0)": {"ζ = 0": [0, 0, 0, 124, 124, 128, 186, 186, 207, 213, 234, 234, 386, 393, 393], "ζ = 1/8*": [42, 45, 72, 129, 135, 139, 186, 193, 203, 226, 238, 259, 381, 391, 421], "ζ = 1/4": [71, 75, 108, 123, 154, 162, 181, 196, 209, 217, 248, 290, 346, 388, 469], "ζ = 3/8*": [91, 92, 105, 127, 145, 184, 187, 194, 202, 237, 264, 290, 302, 385, 475], "ζ = 1/2": [94, 99, 100, 131, 144, 191, 195, 197, 198, 267, 267, 276, 279, 386, 469]}, "(ζ, ζ, ζ)": {"ζ = 0": [0, 0, 0, 124, 124, 128, 186, 186, 207, 213, 234, 234, 386, 393, 393], "ζ = 1/8*": [53, 53, 86, 139, 141, 141, 192, 192, 198, 240, 240, 266, 384, 384, 436], "ζ = 1/4*": [82, 82, 106, 156, 156, 172, 175, 206, 206, 239, 239, 283, 349, 349, 483], "ζ = 3/8*": [99, 99, 105, 140, 142, 142, 228, 232, 232, 240, 240, 254, 302, 302, 488], "ζ = 1/2": [104, 104, 108, 125, 128, 128, 240, 240, 245, 246, 260, 260, 276, 276, 500]}}, "density_of_states": {"bin_width_cm-1": 40, "percent_of_modes": [0, 3, 17, 15, 13, 19, 7, 8, 4, 6, 1, 3, 3]}, "mean_frequency_cm-1": 217, "mean_frequency_by_element_cm-1": {"Rb": 103, "Co": 218, "F": 254}, "debye_temperature_of_the_mean_frequency_K": 416, "widest_gap_cm-1": 0, "zero_point_energy_meV_per_atom": 40.3, "vibrational_free_energy_meV_per_atom": {"50 K": 40, "100 K": 37, "200 K": 23, "298 K": -2, "600 K": -119, "1000 K": -333}, "vibrational_entropy_J_per_K_mol_atoms": {"50 K": 2.1, "100 K": 8.2, "200 K": 19.8, "298 K": 28.3, "600 K": 44.8, "1000 K": 57.3}, "isochoric_heat_capacity_J_per_K_mol_atoms": {"50 K": 5.0, "100 K": 12.9, "200 K": 20.1, "298 K": 22.4, "600 K": 24.3, "1000 K": 24.7}, "isochoric_specific_heat_at_298_K_J_per_g_K": 0.557, "mean_on_site_force_constant_N_per_m": {"Rb": 58, "Co": 191, "F": 84}, "rms_displacement_along_one_axis_at_298_K_Å": {"Rb": 0.101, "Co": 0.073, "F": 0.105}, "rms_displacement_along_one_axis_at_0_K_Å": {"Rb": 0.045, "Co": 0.04, "F": 0.064}}, "measured": ["Measured: Debye temperature 397.3 K (perovskite (cubic), 295 K, from elastic constants, from room-temperature elastic constants, Hill average).", "Measured: highest zone-centre phonon 372.6 cm⁻¹ (infrared reflectivity fit)."], "ground_state": {"method": "r²SCAN+U", "program": "dft", "energy_above_hull_meV_per_atom": 0, "magnetic_order": "antiferromagnetic"}, "notes_on_the_results": {"notes": ["No Born charges could be had, so the LO–TO splitting is left out near Γ, and the top of each band of modes may be too low. So may the highest frequency, and any gap between the bands may be too wide or not be real.", "The zone's boundary is listed only where a wave doubles the cell. The softest mode there has 97% of its kinetic energy on Rb, and moves the atoms mostly across the wavevector. Rb moves furthest.", "The spectrum has no gap wider than 6 cm⁻¹.", "The forces are those of its calculated antiferromagnetic order at 0 K.", "Its d or f orbitals are ordered, and how its modes split depends on which of their states the search found."]}, "run_times": {"this_property": ["r²SCAN+U single point, 12 runs (10 atoms, 4×4×4 k-mesh, spin-polarised): 15 to 47 s each on 4 vCPUs (AMD EPYC), summing to 5.2 min.", "r²SCAN+U single point, 30 runs (spin-polarised): from 11 s (20 atoms, 32 k-points) to 36 s (40 atoms, 16 k-points) on 16 vCPUs (AMD EPYC), summing to 12 min.", "PBEsol+U single point (10 atoms, 4×4×4 k-mesh, spin-polarised): 11 s on 4 vCPUs (AMD EPYC).", "PBEsol+U search for the lowest filling of the orbitals, 3 runs (10 atoms, 16 k-points, spin-polarised, light settings): 6 to 41 s each on 4 vCPUs (AMD EPYC), summing to 67 s.", "PBEsol+U single point, 7 runs (10 atoms, spin-polarised): from 8 s to 20 s (both of those: 4×4×4 k-mesh) on 4 vCPUs (AMD EPYC), summing to 82 s.", "PBEsol+U relaxation (10 atoms, 4×4×4 k-mesh, spin-polarised, 6 steps): 27 s on 4 vCPUs (AMD EPYC).", "PBEsol+U relaxation, 2 runs (10 atoms, spin-polarised): 12 s (4×4×4 k-mesh, 4 steps) and 13 s (300 k-points, 2 steps) on 16 vCPUs (AMD EPYC).", "PBEsol+U single point with band energies, 2 runs (10 atoms, 300 k-points, spin-polarised): 10 s (bands at 43 k-points) and 12 s (bands at 134 k-points) on 16 vCPUs (AMD EPYC).", "PBEsol+U single point with band energies (10 atoms, 300 k-points, bands at 11 k-points, spin-polarised): 26 s on 4 vCPUs (AMD EPYC).", "PBEsol+U DFPT permittivity and Born charges with their ground state (10 atoms, 4×4×4 k-mesh, spin-polarised): 41 s on 16 vCPUs (AMD EPYC).", "phonopy, phonon spectrum and thermal properties from given force constants (5 atoms): 2 s on 4 vCPUs (AMD EPYC).", "phonopy, phonon density of states from given force constants (5 atoms): 2 s on 4 vCPUs (AMD EPYC).", "phonopy, phonon dispersion from given force constants (5 atoms): 2 s on 4 vCPUs (AMD EPYC).", "Together these used 4.2 vCPU-hours."]}}